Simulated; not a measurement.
{"formula": "LaRu4Sb12", "space_group": "Im-3", "property": "the elastic constants, and the bulk, shear and Young's moduli", "method": {"name": "small strains, starting from the crystal as relaxed in PBE", "program": "our DFT code", "run_in": "PBE", "as_run": ["Our DFT code strained the relaxed crystal, in PBE."], "in_general": "The cell is strained slightly along each independent direction, its atoms are relaxed, and the elastic constants are read from the stresses, in the ground state's own method and magnetic order. The moduli are Hill's means for a dense polycrystal at 0 K. They say how a perfect crystal gives at first, and nothing of when it yields or breaks. Our DFT code, VASP or ABINIT gives the forces and stresses, and our own scripts fit the constants to them. Outside our DFT code they also relax the atoms, and they correct VASP's stress for its cutoff."}, "notes": ["Our DFT code strained the relaxed crystal, in PBE."], "structure": {"cell": {"a": 9.392}, "sites": [["La", "2a", 0, 0, 0], ["Ru", "8c", 0.25, 0.25, 0.25], ["Sb", "24g", 0, 0.1585, 0.3405]], "relaxed_in": "PBE", "starting_structure": "a calculated one from the Materials Project"}, "values": {"bulk_modulus_in_GPa": 95, "shear_modulus_in_GPa": 49, "Young's_modulus_in_GPa": 126}, "notes_on_the_results": {"notes": ["Elastic constants in GPa (atoms relaxed under strains of about 2%): C₁₁ = 188, C₁₂ = 47.9, C₄₄ = 39.1.", "A polycrystal, by Hill's mean: bulk modulus 94.7 GPa, shear modulus 49.5 GPa, Young's modulus 126 GPa, Poisson's ratio 0.28."]}, "run_times": {"this_calculation": ["Our DFT code, PBE relaxation in a fixed cell for the elastic constants, 2 runs (17 atoms, 9×9×9 k-mesh, 5 steps): 5.7 to 6.3 min each on 16 vCPUs (Intel Xeon)."]}}